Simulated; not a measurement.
{"formula": "EuNi2Sb2", "space_group": "I4/mmm", "property": "orbital make-up of the electronic states", "method": {"name": "r²SCAN, with Löwdin's projections of the states", "program": "our DFT code", "known_error": "In our tests on 61 crystals, our DFT code and VASP agreed within 0.05 eV on a centre and 1 point on a share nine times in ten, but another choice of orbitals often changes a share by 10 to 60% of itself, and typically moves a centre by 0.1 eV, or by 0.3 for an early metal's d and 0.7 for a metal's p."}, "notes": ["Our DFT code projects the states on free atoms' orbitals, made orthogonal by Löwdin's method, and our own script averages over energy, so counts and shares are approximate.", "A shell's centre is the mean energy of the middle 80% of its filled states, over all its element's atoms, and its marks are the means around their 10% and 90% points. Its count includes its share of the bonds, so a formally empty shell has one too.", "Energies are from the Fermi level, and states are counted down to −12 eV, or −17 for Eu 5d, Sb 5s and Sb 5p. A shell may have gaps between its marks, so its centre is a mean and needn't be a level. Weight in a distant band can pull a mark far out, and the centre too.", "Densities of states are of both spins, and are converged to about 5%, except beside narrow peaks and in dips. Those at the Fermi level are averaged over about 0.1 eV, so beside a steep edge they take in its tail.", "The rest of the states lies in shells that aren't named, such as most elements' outer s, or in no orbital, as between the atoms. Most metals' empty p shells aren't projected on, so their neighbours' counts and shares take in part of that weight.", "The d shell of Eu is wide enough to take in part of the neighbours' states, so its weight in the filled states and at the Fermi level can be too high.", "These states are calculated without spin–orbit coupling, which would split Eu 4f and Sb 5p.", "The remaining notes are on the crystal's structure and ground state.", "A real form can lie above another if it is made at high pressure or temperature. DFT can also misrank two forms, as r²SCAN puts rutile above anatase, and hcp Co above bcc.", "r²SCAN puts Eu's filled 4f levels too high, which narrows the gap of a compound of divalent Eu or closes it, and its volume can be 5% too small.", "r²SCAN can choose the wrong magnetic order in a metal."], "caution": "The crystal's structure or ground state is in some doubt; see the notes after the results.", "values": {"filled_shells": {"Eu 5d": {"electrons_per_atom": 1.8, "centre_eV": null, "lower_mark_eV": null, "upper_mark_eV": -0.4}, "Eu 4f": {"electrons_per_atom": 6.8, "centre_eV": -0.37, "lower_mark_eV": -0.5, "upper_mark_eV": -0.3}, "Ni 3d": {"electrons_per_atom": 9.0, "centre_eV": -1.84, "lower_mark_eV": -3.3, "upper_mark_eV": -0.7}, "Sb 5s": {"electrons_per_atom": 1.5, "centre_eV": -10.26, "lower_mark_eV": -11.5, "upper_mark_eV": -6.2}, "Sb 5p": {"electrons_per_atom": 3.6, "centre_eV": -3.85, "lower_mark_eV": -5.8, "upper_mark_eV": -1.4}}, "states_at_the_fermi_level_per_eV_per_atom": 0.56, "mean_states_per_eV_per_atom_in_ranges_from_the_fermi_level": {"−1.5 to 0 eV": 1.82, "−0.3 to 0 eV": 1.29, "0 to 0.3 eV": 0.45, "0 to 1.5 eV": 0.39}, "shares_at_the_fermi_level_percent": {"Ni 3d": 35, "Eu 4f": 25, "Sb 5p": 18, "Eu 5d": 15, "Sb 5s": 3, "the rest": 5}, "states_at_the_fermi_level_per_eV_per_atom_of_its_element": {"Eu 5d": 0.41, "Eu 4f": 0.68, "Ni 3d": 0.49, "Sb 5s": 0.036, "Sb 5p": 0.25}}, "structure": {"cell": {"a": 4.378, "c": 10.713}, "sites": [["Eu", "2a", 0, 0, 0], ["Ni", "4d", 0, 0.5, 0.25], ["Sb", "4e", 0, 0, 0.3621]], "relaxed_in": "r²SCAN", "starting_structure": "a calculated one from the Materials Project"}, "ground_state": {"method": "r²SCAN", "program": "our DFT code", "energy_above_hull_meV_per_atom": 24, "magnetic_order": "antiferromagnetic"}, "notes_on_the_results": {"notes": ["Part of Eu 5d lies far down, among the s bands, which pull its lower mark down to −10.3 eV, and can pull its centre too, which comes out at −3.42 eV, so neither is given as a value.", "Within 1.5 eV of the Fermi level the density of states, per eV and atom and averaged over about 0.1 eV, is highest (5.93) at −0.40 eV. It stays above half of that from −0.47 to −0.28 eV. Within 1.5 eV of the Fermi level it is lowest (0.30) at +0.75 eV.", "The remaining notes are on the crystal's structure and ground state.", "The crystal lies 24 meV per atom above another structure of this formula, one built by analogy with a form of PrNi₂Sb₂, in space group P4/nmm.", "Spin–orbit coupling takes the ground state's density of states at the Fermi level from 0.56 to 0.68 per eV per atom."]}, "run_times": {"this_property": ["Our DFT code, r²SCAN single point with density of states (10 atoms, 256 k-points, 1,350-point k-mesh for the density of states, spin-polarised): 32 s on 16 vCPUs (AMD EPYC)."]}}